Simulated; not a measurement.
{"property": "core-level binding energies and their shifts (XPS)", "surface": "amorphous InGaZnO₄ with 6.9 OH per nm²", "species": "AlCl3 (aluminium trichloride), adsorbed whole. Its Al is bonded to 1 O of the surface; 1 of its Cl is bonded to 1 Ga of the surface. It accepts 2 hydrogen bonds. Within the slab 1 Ga–O bond opened and 2 Ga–O bonds formed.", "structure_from": "r²SCAN+rVV10 in our DFT code relaxed it, after a search with a learned potential. It's the lowest structure found in which the adsorbate stays whole, and its reactions, which may lead lower, weren't searched for. In that functional it lies at -2.96 eV from the clean slab and the free adsorbate.", "series": ["Core levels after adsorption of the methylaluminium chlorides on amorphous InGaZnO₄ with 6.9 OH per nm², changing the number of Cl", "Core levels after adsorption of compounds of Al on amorphous InGaZnO₄ with 6.9 OH per nm², changing the ligands", "Core levels after adsorption of the compounds MCl3 on amorphous InGaZnO₄ with 6.9 OH per nm², changing the central atom M", "Core levels after adsorption of AlCl3 on hydroxylated amorphous oxides, changing the oxide"], "slab": "The slab was cut from a glass that the learned potential PET-MAD-S 1.6 quenched from the melt, and that r²SCAN+rVV10 relaxed to zero stress. Its lower part is held, and carries three split water molecules. That potential placed the water, and annealed the slab, and r²SCAN+rVV10 then chose among several forms. Here its cell has 55 O, 12 Zn, 12 In, 12 Ga, 14 H, Al and 3 Cl in all, on 1.16 nm², which makes 0.86 of the added species per nm². This is one patch of 1.2 nm² of one glass, whose sites differ from each other and from other patches'. The clean face is metastable, as a rearranged form of a slab of 105 atoms lies about 0.4 eV lower in r²SCAN+rVV10.", "definition": "A binding energy is the energy that takes one electron out of that atom's core shell, with the other electrons relaxed and the nuclei held, as in the main line of an X-ray photoelectron spectrum (XPS). It counts from the clean face's vacuum level, with the substrate's own lines held where they are on the clean face, as spectra are aligned in practice. A measured spectrum counts from the sample's Fermi level, and so lies several eV lower, so it's the distances between the lines here, the substrate's included, that compare with one. A shift is this line less the other, so that a positive one is a higher binding energy. Its initial-state part is the change in the depth of the shell's Kohn–Sham level without a hole, and its final-state part is the rest, which is negative where the hole is better screened. Satellites, multiplets and vibrations are left out.", "method": "Plane-wave PAW DFT in VASP 6.6.1, in r²SCAN, HSE06 and PBEsol, all on that one structure, with a cutoff of 450 eV, real-space projectors, Gaussian smearing of 0.05 eV, the Γ point, and the Coulomb kernel cut off across the vacuum. The PAW files are O, Zn, In_d, Ga_d, H, Al_GW and Cl_GW. Each energy is the difference of two self-consistent total energies, with and without the hole (ΔSCF). The hole is spherical and has no spin, and the rest of the core is frozen. The runs have no spin. The electron leaves the slab. Our own classical correction turns the thin slab, with a hole in every cell, into a thick solid with one hole. It treats the hole as a charge in a layered dielectric (after Komsa and Pasquarello, Phys. Rev. Lett. 110, 095505, 2013), whose permittivity is the slab's own answer to a field in r²SCAN. With a hole the bands' fillings are held, with few or no empty bands, so VASP's warnings of too few bands and of their order are expected. The energy is minimised until a step gains under 3 meV, or for at most 16 steps (twice, if those still gain over 30), in PBEsol from the ground state's orbitals, and then in each other functional from the last one's. That aims at the state which grows out of the ground state, though where the hole pulls an empty level down, electrons can drift into it. Charges are Bader's, from critic2, and count the hole's own. They're only a rough guide to a shift, since a hole makes its atom's basin swell, and the border between two atoms of one element moves easily. So a species' gain of Bader electrons overstates what the hole draws from the slab, most of all where its atom is bonded to the surface. A bond here is a distance within about 0.4 Å of the sum of two covalent radii.", "scale": "The calculation gives only differences, so each functional is made to match one measured line of each element, which no shift depends on: Al 2p3/2 at 72.7 eV from the Fermi level in aluminium (as given by Preobrajenski et al., 2021), with HSE06 made to match r²SCAN on AlCl3 gas instead; Cl 2p3/2 at 207.39 eV in HCl gas (as given by Beach, 1985); O 1s at 539.9 eV in H2O gas (as given by Ozaki et al., 2016); Ga 2p3/2 at 1116.4 eV from the Fermi level in gallium (as given by the X-Ray Data Booklet), with HSE06 made to match r²SCAN on GaMe3 gas instead; In 3d5/2 at 443.9 eV from the Fermi level in indium (as given by the X-Ray Data Booklet), with HSE06 made to match r²SCAN on InMe3 gas instead; Zn 2p3/2 at 1021.8 eV from the Fermi level in zinc (as given by the X-Ray Data Booklet), with HSE06 made to match r²SCAN on ZnMe2 gas instead. ", "known_errors": "Our lab check was on OH, water and small molecules on oxides, half of them on TiO₂. r²SCAN missed 14 measured shifts between two lines of one element in one sample by 0.30 eV on average, or 11% of their mean size (HSE06 by 0.31 eV and PBEsol by 0.29 eV), and by 1.1 at most, and had the right sign in 14 of the 14 of 0.2 eV or more. It missed 4 distances between lines of unlike elements by 0.34 eV on average, or 0.16% (HSE06 by 0.26 eV and PBEsol by 0.53 eV), and by 0.5 at most. That met our own marks. It had no case like this one, with such a species on this sort of substrate, so these values' errors may be larger. The scale of Al, Ga, In and Zn is set in a metallic crystal, and carries over to other materials less well. On such scales r²SCAN's binding energies of gases were off from measurements by -0.1 to +0.1 eV for Sn, -1.2 to -0.3 eV for Ti, -1.1 to -0.3 eV for Cr, +0.3 to +0.4 eV for Fe and +0.2 to +0.9 eV for Co (at most 0.3%), and no other element was tested. A distance between such a line and another element's has that error too, and shifts between like compounds should be surer. On the molecules by which we chose the PAW files, r²SCAN's shifts differed on average from those of all-electron PySCF, whose whole core relaxes, by 0.15 eV for Al (6%; 6 molecules; 0.09 eV in the final-state part alone), 0.09 eV for Cl (3%; 7 molecules; 0.03 eV in the final-state part alone), 0.03 eV for O (2%; 8 molecules; 0.05 eV in the final-state part alone), 0.04 eV for Ga (2%; 4 molecules; 0.29 eV in the final-state part alone), 0.04 eV for In (2%; 3 molecules; 0.08 eV in the final-state part alone) and 0.14 eV for Zn (6%; 3 molecules; 0.29 eV in the final-state part alone). In tests on a few insulators and semiconductors, a line moved by 0.03 eV on average and 0.16 at most with the holes twice as far apart, at the same coverage (21 holes, in PBEsol); by 0.03 eV on average and 0.10 at most with a thicker slab (9 holes, in PBEsol); by 0.01 eV on average and 0.08 at most with a finer k-mesh (15 holes, in PBEsol); by 0.03 eV on average and 0.13 at most with a cutoff of 600 eV and exact projectors (9 holes, in r²SCAN). Between our thin slabs of one compound, the distance of the substrate's own lines from each other varies by up to about 0.4 eV (0.7 in SrTiO₃). No shift of a surface species from a free molecule was checked against measurements, and such a one also has the error of the face's vacuum level. The lines are for this coverage, and include the field of the species in the other cells. In three PBEsol tests outside metals, a quarter of the coverage moved a line by 0.14 to 0.37 eV, or 14 to 27% of the species' change to the vacuum level. A line also depends on its structure: bonds 0.02 Å shorter moved one molecule's Hf 4f by 0.22 eV.", "not_calculated": "The lines of 1 further sort of atom in or beside the species.", "substrate": {"about": "Its own lines are of a hole on one atom near the clean slab's middle, which is only 5 Å under its outermost atoms, moved by their initial-state shifts to the mean of that element's atoms there.", "binding_energy_eV": {"In 3d5/2": {"r²SCAN": 448.97, "HSE06": 449.05, "PBEsol": 448.82}, "Ga 2p3/2": {"r²SCAN": 1121.72, "HSE06": 1121.84, "PBEsol": 1121.49}, "Zn 2p3/2": {"r²SCAN": 1025.85, "HSE06": 1025.97, "PBEsol": 1025.75}, "O 1s": {"r²SCAN": 534.55, "HSE06": 534.54, "PBEsol": 534.64}}, "standard_deviation_of_those_atoms'_levels_in_r²SCAN_eV": {"In": 0.35, "Ga": 0.36, "Zn": 0.21, "O": 0.43}, "electronic_permittivity_in_the_slab's_middle_in_r²SCAN": 4.0, "change_of_the_vacuum_level_from_the_clean_face's_in_r²SCAN_eV": 0.88}, "lines": [{"line": "Al 2p3/2", "atom": "Al1", "which_is": "Al in AlCl3, bonded to 3 Cl, and to O of the surface", "atoms_like_it_with_itself": 1, "bond_lengths_ang": {"Cl": [2.14, 2.14, 2.21], "surface O": [1.74]}, "height_over_the_clean_face's_outermost_heavy_atom_ang": 1.0, "binding_energy_eV": {"r²SCAN": 79.48, "HSE06": 79.47, "PBEsol": 79.23}, "shifts": [{"from": "free AlCl3's Al bonded to 3 Cl", "eV": {"r²SCAN": -3.15, "HSE06": -3.17, "PBEsol": -3.17}, "initial-state_part_in_r²SCAN_eV": -1.98, "final-state_part_in_r²SCAN_eV": -1.17}], "in_r²SCAN": {"bader_charge_without_and_with_the_hole_e": [2.41, 2.65], "species'_gain_of_bader_electrons_with_the_hole": 0.23, "correction_for_the_hole's_images_already_included_eV": 3.06}}, {"line": "Cl 2p3/2", "atom": "Cl2", "which_is": "Cl in AlCl3, bonded to Al, and to Ga of the surface", "atoms_like_it_with_itself": 1, "bond_lengths_ang": {"Al": [2.21], "surface Ga": [2.58]}, "height_over_the_clean_face's_outermost_heavy_atom_ang": 0.5, "binding_energy_eV": {"r²SCAN": 204.04, "HSE06": 204.06, "PBEsol": 203.98}, "shifts": [{"from": "free AlCl3's Cl bonded to Al", "eV": {"r²SCAN": -2.39, "HSE06": -2.37, "PBEsol": -2.46}, "initial-state_part_in_r²SCAN_eV": -0.94, "final-state_part_in_r²SCAN_eV": -1.45}], "in_r²SCAN": {"bader_charge_without_and_with_the_hole_e": [-0.77, -0.01], "species'_gain_of_bader_electrons_with_the_hole": 0.17, "correction_for_the_hole's_images_already_included_eV": 2.97}}, {"line": "Cl 2p3/2", "atom": "Cl3", "which_is": "Cl in AlCl3, bonded to Al", "atoms_like_it_with_itself": 2, "bond_lengths_ang": {"Al": [2.14]}, "hydrogen_bonds": ["accepted from O, 2.36 Å from the H"], "height_over_the_clean_face's_outermost_heavy_atom_ang": 2.2, "binding_energy_eV": {"r²SCAN": 203.9, "HSE06": 203.92, "PBEsol": 203.9}, "shifts": [{"from": "free AlCl3's Cl bonded to Al", "eV": {"r²SCAN": -2.53, "HSE06": -2.51, "PBEsol": -2.54}, "initial-state_part_in_r²SCAN_eV": -1.48, "final-state_part_in_r²SCAN_eV": -1.05}], "in_r²SCAN": {"bader_charge_without_and_with_the_hole_e": [-0.81, 0.02], "species'_gain_of_bader_electrons_with_the_hole": 0.13, "range_of_the_like_atoms'_initial-state_shifts_from_this_one_eV": [0.0, 0.16], "correction_for_the_hole's_images_already_included_eV": 3.2}}, {"line": "O 1s", "atom": "O4", "which_is": "surface O bonded to Zn and Ga, and to Al of the species", "atoms_like_it_with_itself": 1, "bond_lengths_ang": {"Zn": [1.9], "Ga": [1.92], "species Al": [1.74]}, "height_over_the_clean_face's_outermost_heavy_atom_ang": -0.5, "binding_energy_eV": {"r²SCAN": 535.45, "HSE06": 535.44, "PBEsol": 535.54}, "shifts": [{"from": "the substrate's own line", "eV": {"r²SCAN": 0.91, "HSE06": 0.9, "PBEsol": 0.9}, "initial-state_part_in_r²SCAN_eV": 0.12, "final-state_part_in_r²SCAN_eV": 0.79}], "in_r²SCAN": {"bader_charge_without_and_with_the_hole_e": [-1.42, -0.84], "correction_for_the_hole's_images_already_included_eV": 2.85}}, {"line": "Ga 2p3/2", "atom": "Ga5", "which_is": "surface Ga bonded to 4 O, and to Cl of the species", "atoms_like_it_with_itself": 1, "bond_lengths_ang": {"O": [1.84, 1.85, 1.86, 2.11], "species Cl": [2.58]}, "height_over_the_clean_face's_outermost_heavy_atom_ang": -2.0, "binding_energy_eV": {"r²SCAN": 1122.75, "HSE06": 1122.91, "PBEsol": 1122.46}, "shifts": [{"from": "the substrate's own line", "eV": {"r²SCAN": 1.03, "HSE06": 1.07, "PBEsol": 0.97}, "initial-state_part_in_r²SCAN_eV": 0.84, "final-state_part_in_r²SCAN_eV": 0.19}], "in_r²SCAN": {"bader_charge_without_and_with_the_hole_e": [1.89, 2.24], "correction_for_the_hole's_images_already_included_eV": 2.67}}, {"line": "O 1s", "atom": "O6", "which_is": "surface O bonded to 3 Ga", "atoms_like_it_with_itself": 1, "bond_lengths_ang": {"Ga": [1.86, 1.88, 2.11]}, "height_over_the_clean_face's_outermost_heavy_atom_ang": -4.1, "binding_energy_eV": {"r²SCAN": 535.63, "HSE06": 535.66, "PBEsol": 535.65}, "shifts": [{"from": "the substrate's own line", "eV": {"r²SCAN": 1.08, "HSE06": 1.12, "PBEsol": 1.0}, "initial-state_part_in_r²SCAN_eV": 0.93, "final-state_part_in_r²SCAN_eV": 0.15}], "in_r²SCAN": {"bader_charge_without_and_with_the_hole_e": [-1.3, -0.8], "correction_for_the_hole's_images_already_included_eV": 2.52}}, {"line": "Ga 2p3/2", "atom": "Ga7", "which_is": "surface Ga bonded to 5 O", "atoms_like_it_with_itself": 1, "bond_lengths_ang": {"O": [1.86, 1.88, 1.9, 1.93, 2.27]}, "height_over_the_clean_face's_outermost_heavy_atom_ang": -2.7, "binding_energy_eV": {"r²SCAN": 1122.28, "HSE06": 1122.44, "PBEsol": 1122.03}, "shifts": [{"from": "the substrate's own line", "eV": {"r²SCAN": 0.56, "HSE06": 0.6, "PBEsol": 0.54}, "initial-state_part_in_r²SCAN_eV": 0.24, "final-state_part_in_r²SCAN_eV": 0.32}], "in_r²SCAN": {"bader_charge_without_and_with_the_hole_e": [1.94, 2.32], "correction_for_the_hole's_images_already_included_eV": 2.58}}], "agreement_of_the_functionals": {"shifts_whose_sign_they_agree_on": 7, "shifts_whose_sign_they_disagree_on": 0, "their_mean_span": "0.06 eV, or 4% of the shifts' mean size"}, "clean_face's_top_atoms'_binding_energies_in_r²SCAN_eV": ["O bonded to H, Ga and In, 2.7 Å deep: 535.99", "O bonded to H, Ga and In, 0.3 Å deep: 537.20", "Ga bonded to 4 O, 2.0 Å deep: 1121.90", "Ga bonded to 4 O, 2.5 Å deep: 1122.23", "O bonded to H and Ga, 0.0 Å deep: 536.09", "O bonded to H and Ga, 0.4 Å deep: 536.46", "O bonded to H and 2 Zn, 1.8 Å deep: 536.45", "O bonded to H, In and Zn, 0.5 Å deep: 535.83", "Ga bonded to 5 O, 1.8 Å deep: 1122.26"], "structure": {"about": "In Å, with z along the outward normal. The atoms with lines are numbered, and the rest of the species and the slab's nearest atoms follow.", "cell_ang": [[10.829, 0.0, 0.0], [0.318, 10.751, 0.0], [0.0, 0.0, 24.0]], "atoms": ["Al1 0.00 0.00 0.00", "Cl2 -2.14 -0.15 -0.52", "Cl3 0.27 1.76 1.19", "O4 0.84 0.14 -1.52", "Ga5 -2.08 -0.53 -3.07", "O6 -2.29 -0.68 -5.16", "Ga7 -4.73 -3.05 -3.70", "Cl 0.50 -1.76 1.11", "O -1.46 1.18 -3.36", "O -0.61 -1.65 -2.95", "O -5.41 -1.85 -4.94", "Ga -0.93 -1.52 -6.12", "O -3.83 -1.15 -2.86", "Ga -2.46 1.17 -5.45", "O -5.93 -3.23 -2.26", "Zn 0.32 1.67 -2.53", "O -2.94 -3.69 -3.53", "Ga 1.33 -1.23 -2.78", "O -5.20 -4.67 -4.64", "H 1.72 -2.32 -0.54", "H -4.37 -0.61 -3.46", "H -0.51 3.10 -0.58", "H -5.85 -2.50 -1.63", "Zn -4.14 -2.06 -6.37", "O 2.36 0.08 -3.75", "H 2.90 0.75 -3.27", "O 2.15 -2.31 -1.41", "Ga -1.16 -3.31 -3.56", "O -0.67 -3.20 -5.36", "In -3.20 -5.31 -4.92", "O -1.53 -1.54 -7.94", "O -3.33 1.28 -7.17"]}, "run_times": ["the ground state of a slab in VASP, in PBEsol and then r²SCAN and then HSE06, with its answer to a field (109 atoms): 1,246 s on 16 vCPUs (Intel Xeon).", "a core hole of a slab in VASP, in PBEsol and then r²SCAN and then HSE06, 7 runs (109 atoms): 867 to 1,244 s each on 16 vCPUs (AMD EPYC, Intel Xeon)."]}